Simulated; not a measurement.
{"material": "amorphous SiO₂/largely crystalline HfO₂ with an oxide layer of 75% V and 25% Ca", "family": "dipole layers between amorphous silica and largely crystalline hafnia", "design": {"dopant": "Ca", "codopant": "V", "share": 75}, "added_cations_1e14_per_cm2": {"Ca": 1.81, "V": 5.44}, "method": "Learned potentials made this structure. NEP89 quenched the two films, and PET-MAD relaxed them, and then, with every mass set to 25 u, melted the middle of the stack at 5000 K, held it at 3200 K for 4.5 ps, cooled it to 1400 K in 9 ps and then to 100 K, and relaxed it. r²SCAN at 500 eV (PAW, Γ point, dipole correction) then relaxed it for up to 12 steps, towards 0.12 eV/Å. Atoms tagged 0 stayed where the potentials put them, and those tagged 2 moved as one body. The undoped stacks' and crystalline oxides' values were calculated beforehand in the DFT code, with the same PAW files. A threshold shift is the vacuum step of a blank, which is the same stack with a layer of HfO₂, less this stack's.", "check_against_measurements": "This method missed its check: for six elements, differences between mean shifts were 0.32 V off, where 0.25 was allowed and predicting no change gives 0.44. That supports a large change's direction, and not its size. The other quantities are unchecked. No measured shift was compared for Ca. No measured shift was compared for V.", "limits": "There is no silicon channel, gate metal or fixed charge, and the layer was put at the interface by hand. The potentials have no explicit long-range electrostatics. PET-MAD's energies favour large dipoles more than r²SCAN's do, so it probably exaggerates differences between layers. The slab's free faces can set its gap. The melt's height is fixed by an assumed volume for each oxide, which the added thickness mostly repeats.", "note": "This is one small glass. Its step scatters from glass to glass by 0.6 to 1.2 V, depending on the layer, so only the mean of many is a prediction. A state's shares are as the DFT code divides it among the atoms, and another division would give other shares.", "zero_of_the_shifts": "The blank only adds HfO₂ to HfO₂, which should shift nothing, yet its vacuum step lies 0.26 ± 0.05 V from that of the stack with no layer, for an unknown cause. So the zero of these shifts is unsure by about that much, and those from the blank were mostly more negative than the measured ones.", "threshold_shift_of_all_cells_V": {"mean": -0.392, "standard_error": 0.072, "cells": 125, "mean_from_the_stack_with_no_layer": -0.116}, "r2SCAN": {"vacuum_step_hafnia_less_silica_eV": -0.183, "slab_gap_eV": 1.969, "highest_filled_state_shares": {"Si": 0.0, "O": 0.95, "Hf": 0.05, "V": 0.0, "Ca": 0.0}, "lowest_empty_state_shares": {"Si": 0.01, "O": 0.27, "Hf": 0.0, "V": 0.71, "Ca": 0.0}, "threshold_shift_V": -1.083, "largest_force_left_eV_per_angstrom": 0.896, "dopants": {"Ca": {"effective_coordination_number": 5.69, "oxygen_bond_angstrom": 2.344, "share_of_its_oxygens_on_Si": 0.31, "share_of_its_oxygens_on_Hf": 0.31}, "V": {"effective_coordination_number": 3.69, "oxygen_bond_angstrom": 1.718, "share_of_its_oxygens_on_Si": 0.24, "share_of_its_oxygens_on_Hf": 0.38}}, "Si_O_Si_bridges": 45, "oxygens_on_one_Si": 6, "O_O_bonds": 0}, "structure_from_the_learned_potentials": {"cell_angstrom": [10.5, 10.5, 30.0], "elements": "Si O Si O O O O O O Si O O Si O O O Si O O O Si O O O Si O O O O O Si O Si Si Si Si Si Si O O O O O Si Si O O O Si O O Si O Si Si O O Si O Si O O O O Si O O O O O Si O O O O Hf O O O O Hf O O Hf O Hf Hf O O O O O Hf O Hf O Hf O Hf Hf Hf O Hf O Hf O Hf O Hf O O Hf O O Hf O Hf O O O O O O Hf Hf Hf Hf O O O O Hf O O O O O O O O O Hf O O O O O V O O O O O V O V V O V O V O O O O Ca O Ca O", "tags": "1101011001111011100000001111101011110001110010010010100110011011100100011222211212221212111121121112121222112221121122111211122112222222111122121111111111111111111111111", "positions_angstrom": [[9.125, 2.132, 11.393], [7.814, 1.887, 12.383], [9.562, 9.841, 6.667], [9.294, 8.374, 9.826], [8.583, 8.67, 6.059], [9.519, 3.739, 11.315], [2.594, 1.924, 12.072], [3.155, 3.699, 8.222], [9.185, 4.072, 5.962], [2.866, 5.508, 11.592], [1.873, 0.204, 10.137], [10.468, 1.32, 11.735], [7.685, 8.03, 9.873], [2.905, 9.26, 7.954], [3.954, 9.1, 10.298], [5.209, 2.492, 12.936], [2.497, 9.294, 9.593], [1.441, 1.63, 7.658], [7.373, 2.01, 6.141], [2.531, 6.176, 7.672], [7.741, 3.559, 6.593], [5.068, 5.57, 7.952], [2.299, 7.861, 5.731], [6.284, 1.317, 8.413], [1.513, 0.722, 11.686], [1.158, 3.262, 9.918], [9.941, 7.094, 11.951], [1.314, 5.087, 11.726], [5.531, 0.513, 11.474], [8.574, 0.166, 7.684], [5.221, 9.456, 11.25], [7.752, 3.458, 8.249], [4.03, 7.627, 13.443], [7.182, 2.369, 9.292], [3.609, 2.853, 12.901], [6.25, 1.904, 11.865], [7.122, 0.737, 7.156], [2.515, 6.272, 6.054], [0.587, 4.054, 7.677], [3.117, 8.088, 14.707], [3.694, 4.357, 12.315], [3.406, 5.641, 10.07], [2.121, 0.061, 5.753], [1.067, 1.28, 6.089], [8.312, 6.756, 12.338], [4.037, 5.784, 5.577], [10.129, 0.573, 5.754], [1.399, 8.087, 10.088], [3.575, 5.255, 8.506], [0.416, 9.106, 7.178], [6.253, 2.86, 10.523], [7.108, 8.424, 6.758], [4.361, 8.48, 17.088], [5.492, 5.781, 6.391], [1.964, 9.177, 6.628], [6.613, 8.994, 10.571], [4.885, 8.764, 12.691], [1.657, 3.068, 8.394], [7.347, 8.009, 8.317], [0.295, 4.463, 10.629], [7.63, 6.707, 10.85], [6.373, 9.893, 6.598], [2.964, 6.94, 12.389], [10.412, 5.817, 9.76], [10.451, 7.355, 10.333], [0.985, 2.749, 5.379], [1.237, 5.369, 5.506], [8.516, 1.701, 9.949], [6.233, 7.219, 6.125], [6.572, 4.59, 6.065], [0.334, 4.105, 6.077], [1.638, 10.009, 12.674], [6.012, 9.27, 18.968], [2.456, 8.207, 22.8], [0.692, 3.273, 24.615], [4.204, 7.093, 23.087], [5.95, 5.687, 22.601], [0.763, 1.554, 20.932], [4.239, 1.57, 20.884], [7.709, 0.466, 24.552], [5.971, 0.171, 20.488], [4.2, 3.277, 24.613], [0.699, 0.464, 24.558], [4.198, 1.842, 23.088], [9.724, 8.124, 15.135], [0.704, 7.09, 23.093], [7.777, 8.097, 19.226], [7.696, 3.276, 24.611], [9.532, 9.271, 18.93], [4.186, 3.133, 17.094], [2.473, 9.251, 18.743], [5.989, 6.792, 19.007], [9.447, 4.426, 24.188], [9.442, 1.627, 19.101], [5.97, 5.413, 20.463], [2.443, 0.43, 22.603], [9.504, 0.155, 20.461], [2.518, 6.794, 19.069], [7.616, 2.772, 19.253], [2.446, 4.425, 24.188], [2.49, 0.16, 20.426], [5.948, 2.958, 22.793], [0.744, 8.072, 19.247], [4.197, 5.717, 24.555], [0.694, 1.84, 23.086], [4.211, 8.525, 24.615], [9.458, 5.497, 20.505], [0.688, 6.833, 20.936], [5.949, 4.427, 24.182], [7.704, 8.526, 24.613], [5.955, 8.21, 22.792], [4.256, 8.03, 19.279], [0.333, 2.935, 17.039], [9.447, 5.686, 22.608], [2.447, 5.402, 20.486], [7.77, 4.291, 20.654], [9.457, 9.678, 24.184], [9.458, 8.208, 22.8], [5.946, 3.955, 18.987], [7.783, 8.399, 17.026], [7.021, 9.647, 14.984], [0.709, 8.523, 24.621], [4.246, 6.811, 20.961], [4.164, 2.89, 19.226], [0.798, 2.758, 19.245], [7.7, 1.842, 23.082], [5.957, 9.675, 24.183], [7.753, 6.839, 20.925], [4.194, 9.52, 20.678], [5.952, 0.433, 22.601], [7.695, 5.718, 24.56], [7.704, 7.093, 23.088], [4.201, 0.466, 24.557], [2.446, 2.954, 22.803], [9.453, 0.433, 22.597], [2.441, 5.682, 22.605], [9.507, 6.794, 18.951], [6.0, 1.415, 18.84], [4.195, 4.306, 20.721], [7.853, 7.867, 13.381], [0.698, 5.715, 24.565], [2.456, 9.676, 24.189], [7.602, 1.582, 20.932], [9.446, 2.96, 22.795], [9.428, 4.148, 18.788], [0.63, 4.278, 20.651], [8.037, 2.942, 17.015], [2.799, 8.75, 16.486], [2.596, 10.272, 16.163], [3.287, 2.922, 14.496], [5.058, 6.394, 13.75], [0.788, 9.53, 20.687], [5.982, 4.154, 15.063], [0.073, 6.827, 15.944], [7.752, 9.555, 20.698], [7.836, 8.297, 15.318], [4.716, 2.865, 15.565], [2.453, 1.528, 18.96], [9.446, 3.841, 17.088], [7.789, 5.368, 13.114], [6.48, 5.588, 14.319], [2.437, 4.014, 18.963], [6.976, 6.596, 15.542], [5.391, 1.397, 15.57], [1.164, 7.768, 17.0], [0.961, 8.178, 13.373], [9.53, 5.456, 16.312], [6.034, 10.291, 16.99], [1.026, 6.274, 14.785]]}, "structure_after_r2SCAN": {"cell_angstrom": [10.5, 10.5, 30.0], "elements": "Si O Si O O O O O O Si O O Si O O O Si O O O Si O O O Si O O O O O Si O Si Si Si Si Si Si O O O O O Si Si O O O Si O O Si O Si Si O O Si O Si O O O O Si O O O O O Si O O O O Hf O O O O Hf O O Hf O Hf Hf O O O O O Hf O Hf O Hf O Hf Hf Hf O Hf O Hf O Hf O Hf O O Hf O O Hf O Hf O O O O O O Hf Hf Hf Hf O O O O Hf O O O O O O O O O Hf O O O O O V O O O O O V O V V O V O V O O O O Ca O Ca O", "tags": "1101011001111011100000001111101011110001110010010010100110011011100100011222211212221212111121121112121222112221121122111211122112222222111122121111111111111111111111111", "positions_angstrom": [[9.258, 2.179, 11.351], [7.969, 1.917, 12.356], [9.562, 9.841, 6.667], [9.456, 8.419, 9.683], [8.583, 8.67, 6.059], [9.624, 3.79, 11.278], [2.735, 1.945, 12.176], [3.155, 3.699, 8.222], [9.185, 4.072, 5.962], [3.003, 5.491, 11.635], [2.054, 0.287, 10.15], [10.612, 1.386, 11.686], [7.84, 8.161, 9.833], [2.905, 9.26, 7.954], [4.142, 9.19, 10.258], [5.403, 2.656, 12.899], [2.651, 9.367, 9.607], [1.441, 1.63, 7.658], [7.373, 2.01, 6.141], [2.531, 6.176, 7.672], [7.741, 3.559, 6.593], [5.068, 5.57, 7.952], [2.299, 7.861, 5.731], [6.284, 1.317, 8.413], [1.65, 0.776, 11.706], [1.24, 3.325, 9.93], [10.162, 7.277, 11.902], [1.414, 5.195, 11.743], [5.611, 0.552, 11.604], [8.574, 0.166, 7.684], [5.439, 9.507, 11.202], [7.752, 3.458, 8.249], [4.456, 7.53, 13.401], [7.24, 2.344, 9.286], [3.769, 2.841, 13.024], [6.398, 1.93, 11.883], [7.122, 0.737, 7.156], [2.515, 6.272, 6.054], [0.587, 4.054, 7.677], [3.645, 8.061, 14.67], [3.695, 4.356, 12.494], [3.489, 5.556, 10.089], [2.121, 0.061, 5.753], [1.067, 1.28, 6.089], [8.575, 6.957, 12.38], [4.037, 5.784, 5.577], [10.129, 0.573, 5.754], [1.574, 8.161, 10.101], [3.575, 5.255, 8.506], [0.416, 9.106, 7.178], [6.347, 2.846, 10.522], [7.108, 8.424, 6.758], [5.273, 8.008, 16.938], [5.492, 5.781, 6.391], [1.964, 9.177, 6.628], [6.857, 9.274, 10.448], [5.282, 8.628, 12.548], [1.657, 3.068, 8.394], [7.347, 8.009, 8.317], [0.406, 4.545, 10.642], [7.772, 6.962, 10.948], [6.373, 9.893, 6.598], [3.317, 6.927, 12.343], [10.547, 5.894, 9.756], [10.614, 7.448, 10.292], [0.985, 2.749, 5.379], [1.237, 5.369, 5.506], [8.616, 1.728, 9.914], [6.233, 7.219, 6.125], [6.572, 4.59, 6.065], [0.334, 4.105, 6.077], [1.732, 10.043, 12.659], [7.082, 8.939, 18.714], [3.56, 7.805, 22.682], [1.797, 2.871, 24.497], [5.309, 6.691, 22.969], [7.054, 5.284, 22.483], [1.863, 1.174, 20.809], [5.318, 1.176, 20.794], [8.813, 0.064, 24.434], [7.048, -0.232, 20.345], [5.305, 2.875, 24.496], [1.803, 0.062, 24.44], [5.302, 1.44, 22.971], [10.433, 7.779, 14.948], [1.809, 6.688, 22.976], [8.823, 7.719, 19.112], [8.8, 2.874, 24.493], [10.564, 8.91, 18.83], [5.296, 2.359, 16.976], [3.387, 8.94, 18.423], [7.06, 6.411, 18.899], [10.551, 4.024, 24.07], [10.549, 1.276, 19.006], [7.066, 5.018, 20.37], [3.547, 0.028, 22.486], [10.564, -0.214, 20.342], [3.595, 6.479, 18.94], [8.704, 2.406, 19.13], [3.551, 4.023, 24.071], [3.54, -0.185, 20.357], [7.052, 2.556, 22.676], [1.747, 7.666, 19.114], [5.301, 5.315, 24.437], [1.799, 1.438, 22.968], [5.315, 8.123, 24.497], [10.545, 5.092, 20.406], [1.792, 6.429, 20.821], [7.054, 4.025, 24.065], [8.808, 8.124, 24.495], [7.059, 7.808, 22.674], [5.388, 7.589, 19.097], [1.426, 2.603, 16.954], [10.552, 5.284, 22.49], [3.539, 5.044, 20.358], [8.854, 3.881, 20.565], [10.562, 9.276, 24.066], [10.562, 7.806, 22.682], [7.026, 3.606, 18.864], [8.994, 7.533, 17.013], [8.102, 9.55, 15.682], [1.813, 8.12, 24.503], [5.342, 6.428, 20.822], [5.269, 2.516, 19.159], [1.904, 2.395, 19.094], [8.804, 1.44, 22.964], [7.062, 9.273, 24.066], [8.826, 6.434, 20.804], [5.226, 9.131, 20.421], [7.056, 0.031, 22.483], [8.8, 5.316, 24.442], [8.808, 6.691, 22.97], [5.305, 0.064, 24.439], [3.55, 2.552, 22.685], [10.557, 0.03, 22.479], [3.545, 5.28, 22.487], [10.594, 6.405, 18.883], [7.028, 1.083, 18.768], [5.288, 3.927, 20.641], [8.234, 8.005, 13.525], [1.803, 5.313, 24.447], [3.56, 9.273, 24.071], [8.698, 1.172, 20.788], [10.551, 2.558, 22.677], [10.461, 3.796, 18.67], [1.734, 3.892, 20.5], [9.1, 2.538, 16.923], [3.734, 8.653, 16.622], [4.065, 10.202, 16.248], [3.724, 2.707, 14.65], [5.468, 6.278, 13.692], [1.88, 9.142, 20.538], [6.522, 3.976, 14.985], [0.87, 6.56, 15.857], [8.789, 9.165, 20.589], [8.642, 8.038, 15.435], [5.425, 2.504, 15.307], [3.556, 1.147, 18.861], [10.494, 3.464, 16.974], [8.18, 5.492, 13.066], [6.896, 5.492, 14.299], [3.568, 3.658, 18.826], [7.412, 6.458, 15.511], [6.198, 1.122, 14.886], [1.95, 7.507, 16.887], [1.467, 8.092, 13.306], [10.464, 5.064, 16.199], [6.305, 10.374, 16.883], [1.814, 6.067, 14.669]]}, "run_times": ["melt and quench of 2 cells with the learned potential PET-MAD, 64 runs (169 atoms): 3,159 to 12,857 s each on 4 vCPUs (AMD EPYC, Intel Xeon).", "r²SCAN relaxation, 128 runs (169 atoms): 112 to 1,063 s each on 16 vCPUs (AMD EPYC, Intel Xeon).", "HSE06 single point, 4 runs (169 atoms): 953 to 1,256 s each on 16 vCPUs (AMD EPYC, Intel Xeon)."]}